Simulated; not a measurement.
{"formula": "CaAlSiN3", "space_group": "Cc", "property": "the band gap as a Kohn–Sham gap plus an explicit derivative discontinuity", "method": {"name": "the GLLB-SC potential, starting from the crystal as relaxed in r²SCAN", "program": "GPAW 26.7.0", "run_in": "GLLB-SC", "in_general": "Kuisma and colleagues' potential (2010) models exact exchange, and jumps when an electron is added. It runs self-consistently on the ground state's structure, in any antiferromagnetic order, without spin–orbit coupling. Against measured gaps (Tran and Blaha's list, 2017), at measured cells, ours err by 0.35 eV without bias for 29 common s–p semiconductors. They average 0.8 eV too high for 19 wide-gap insulators, and 0.9 too low for four copper(I) compounds. GPAW gives the levels and the discontinuity, and our own scripts find the band edges. Any check in JDFTx uses pseudopotentials from an atomic solver of our own, since it can't read GPAW's files.", "caveats": ["Al and Si are usually mixed on one site. Here they are ordered, in Cc."]}, "values": {"band_gap_in_GLLB-SC_in_eV": 6.28, "excess_of_the_least_direct_gap_over_the_band_gap_in_GLLB-SC_in_eV": 0.03}, "structure": {"cell": {"a": 9.85, "b": 5.648, "c": 5.041, "beta": 90.12}, "sites": [["Ca", "4a", 0, 0.1874, 0], ["Al", "4a", 0.1765, 0.3407, 0.4675], ["Si", "4a", 0.3278, 0.1569, 0.9725], ["N", "4a", -0.0051, 0.2535, 0.5072], ["N", "4a", 0.2164, 0.3604, 0.1046], ["N", "4a", 0.2921, 0.1157, 0.6307]], "relaxed_in": "r²SCAN", "starting_structure": "a guess, made by putting its elements into the structure of NaSi2N3 from the Materials Project"}, "notes_on_the_results": {"notes": ["Band gap in GLLB-SC, by GPAW, on the structure that r²SCAN gave: 6.28 eV, indirect, from a point near k = (0, 0, 0.17) to Γ. At their nearest, the two edges' k-points lie 0.21 Å⁻¹ apart. The least direct gap is 6.31 eV, at Γ. Here k is in the reciprocal axes of the conventional cell.", "The Kohn–Sham levels lie 4.65 eV apart, and the derivative discontinuity raises the empty ones by 1.63 eV.", "Band gap in r²SCAN itself, by our DFT code in the ground state: 3.82 eV, indirect, from a point near k = (0, 0, 0.17) to Γ."]}, "run_times": {"this_calculation": ["GPAW, GLLB-SC ground state and band-edge search (12 atoms, 72 k-points): 2.5 min on 16 vCPUs (AMD EPYC)."]}}